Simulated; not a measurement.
{"formula": "LaCoNi2", "space_group": "R-3m", "property": "orbital make-up of the electronic states", "method": {"name": "r²SCAN, with Löwdin's projections of the states", "program": "our DFT code", "known_error": "In our tests on 61 crystals, our DFT code and VASP agreed within 0.05 eV on a centre and 1 point on a share nine times in ten, but another choice of orbitals often changes a share by 10 to 60% of itself, and typically moves a centre by 0.1 eV, or by 0.3 for an early metal's d and 0.7 for a metal's p."}, "notes": ["Our DFT code projects the states on free atoms' orbitals, made orthogonal by Löwdin's method, and our own script averages over energy, so counts and shares are approximate.", "A shell's centre is the mean energy of the middle 80% of its filled states, over all its element's atoms, and its marks are the means around their 10% and 90% points. Its count includes its share of the bonds, so a formally empty shell has one too.", "Energies are from the Fermi level, and states are counted down to −12 eV, or −17 for La 5d. A shell may have gaps between its marks, so its centre is a mean and needn't be a level. Weight in a distant band can pull a mark far out, and the centre too.", "Densities of states are of both spins, and are converged to about 5%, except beside narrow peaks and in dips. Those at the Fermi level are averaged over about 0.1 eV, so beside a steep edge they take in its tail.", "The rest of the states lies in shells that aren't named, such as most elements' outer s, or in no orbital, as between the atoms. Most metals' empty p shells aren't projected on, so their neighbours' counts and shares take in part of that weight.", "The d shell of La is wide enough to take in part of the neighbours' states, so its weight in the filled states and at the Fermi level can be too high.", "The f shell of La is empty in the free atom, so its count is mixed in from other states, and its weight in the filled states and at the Fermi level depends much on the projection.", "The remaining notes are on the crystal's structure and ground state.", "r²SCAN puts the magnetic metals Cr, Fe and Co too low in energy beside many of their compounds, so one that has been made can seem unstable, most of all where that element is among its competing phases.", "r²SCAN can give a metal moments that are too large, or that the real one lacks, and can choose the wrong order."], "values": {"filled_shells": {"La 5d": {"electrons_per_atom": 2.3, "centre_eV": -2.49, "lower_mark_eV": -4.9, "upper_mark_eV": -0.5}, "La 4f": {"electrons_per_atom": 0.2, "centre_eV": -1.94, "lower_mark_eV": -3.7, "upper_mark_eV": -0.5}, "Co 3d": {"electrons_per_atom": 7.6, "centre_eV": -2.95, "lower_mark_eV": -4.5, "upper_mark_eV": -1.1}, "Ni 3d": {"electrons_per_atom": 8.8, "centre_eV": -2.17, "lower_mark_eV": -3.6, "upper_mark_eV": -1.0}}, "states_at_the_fermi_level_per_eV_per_atom": 0.63, "mean_states_per_eV_per_atom_in_ranges_from_the_fermi_level": {"−1.5 to 0 eV": 1.13, "−0.3 to 0 eV": 0.59, "0 to 0.3 eV": 0.69, "0 to 1.5 eV": 1.05}, "shares_at_the_fermi_level_percent": {"Ni 3d": 30, "La 5d": 26, "Co 3d": 21, "La 4f": 2, "the rest": 21}, "states_at_the_fermi_level_per_eV_per_atom_of_its_element": {"La 5d": 0.66, "La 4f": 0.045, "Co 3d": 0.53, "Ni 3d": 0.37}}, "structure": {"cell": {"a": 4.075, "c": 14.691}, "sites": [["La", "3a", 0, 0, 0], ["Co", "3b", 0, 0, 0.5], ["Ni", "6c", 0, 0, 0.193]], "relaxed_in": "r²SCAN", "starting_structure": "a calculated one from the Alexandria database"}, "ground_state": {"method": "r²SCAN", "program": "our DFT code", "energy_above_hull_meV_per_atom": 42, "magnetic_order": "antiferromagnetic"}, "notes_on_the_results": {"notes": ["Within 1.5 eV of the Fermi level the density of states, per eV and atom and averaged over about 0.1 eV, is highest (2.72) at the lower end of that range. Within 1.5 eV of the Fermi level it is lowest (0.58) at −0.20 eV."]}, "run_times": {"this_property": ["Our DFT code, r²SCAN single point with density of states (8 atoms, 10×10×10 k-mesh, 19×19×19 k-mesh for the density of states, spin-polarised): 1.7 min on 16 vCPUs (AMD EPYC)."]}}